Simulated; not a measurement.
{"formula": "Ca3(SeO4)(TeO3)2", "space_group": "P2_1", "property": "electric field gradients and quadrupole couplings", "method": {"name": "r²SCAN", "program": "dft", "known_error": "In our tests on 74 crystals, 83 quadrupole couplings of various elements lay typically 10% from the measured ones, and within 25% four times in five, though small ones can be far off."}, "notes": ["The gradients are for atoms at rest. Vzz is the tensor's principal value of largest size. A coupling is the size of eQVzz/h, for the isotope's tabulated quadrupole moment Q (Stone, IAEA, INDC(NDS)-0833, 2021). A site's number counts its element's sites in the structure's order.", "Spin–orbit coupling is left out, which can move the gradients at and beside Te. In our tests it moved some heavy elements' by next to nothing, and Bi's in Bi₂Se₃ by over half.", "The remaining notes are on the crystal's structure and ground state.", "The gap in r²SCAN is typically 20 to 30% too narrow, by our tests."], "values": {"sites": {"Ca1": {"Vzz_1e21_V_per_m2": 1.47, "asymmetry": 0.51, "isotope": "43Ca", "quadrupole_coupling_size_MHz": 1.45, "highest_NQR_line_MHz": 0.303}, "Ca2": {"Vzz_1e21_V_per_m2": -3.36, "asymmetry": 0.38, "isotope": "43Ca", "quadrupole_coupling_size_MHz": 3.31, "highest_NQR_line_MHz": 0.7}, "Ca3": {"Vzz_1e21_V_per_m2": -5.14, "asymmetry": 0.39, "isotope": "43Ca", "quadrupole_coupling_size_MHz": 5.07, "highest_NQR_line_MHz": 1.07}, "Te1": {"Vzz_1e21_V_per_m2": -48.3, "asymmetry": 0.15}, "Te2": {"Vzz_1e21_V_per_m2": -48.7, "asymmetry": 0.2}, "Se": {"Vzz_1e21_V_per_m2": -0.66, "asymmetry": 0.38}, "O1": {"Vzz_1e21_V_per_m2": 10.8, "asymmetry": 0.16, "Vzz_axis": "towards a neighbouring Te", "isotope": "17O", "quadrupole_coupling_size_MHz": 6.66, "highest_NQR_line_MHz": 1.99}, "O2": {"Vzz_1e21_V_per_m2": 10.9, "asymmetry": 0.18, "Vzz_axis": "towards a neighbouring Te", "isotope": "17O", "quadrupole_coupling_size_MHz": 6.76, "highest_NQR_line_MHz": 2.02}, "O3": {"Vzz_1e21_V_per_m2": 10.5, "asymmetry": 0.13, "Vzz_axis": "towards a neighbouring Te", "isotope": "17O", "quadrupole_coupling_size_MHz": 6.5, "highest_NQR_line_MHz": 1.94}, "O4": {"Vzz_1e21_V_per_m2": 10.8, "asymmetry": 0.02, "Vzz_axis": "towards a neighbouring Te", "isotope": "17O", "quadrupole_coupling_size_MHz": 6.68, "highest_NQR_line_MHz": 2.0}, "O5": {"Vzz_1e21_V_per_m2": 17.3, "asymmetry": 0.1, "Vzz_axis": "towards a neighbouring Se", "isotope": "17O", "quadrupole_coupling_size_MHz": 10.7, "highest_NQR_line_MHz": 3.21}, "O6": {"Vzz_1e21_V_per_m2": 10.2, "asymmetry": 0.17, "Vzz_axis": "towards a neighbouring Te", "isotope": "17O", "quadrupole_coupling_size_MHz": 6.34, "highest_NQR_line_MHz": 1.89}, "O7": {"Vzz_1e21_V_per_m2": 17.2, "asymmetry": 0.05, "Vzz_axis": "towards a neighbouring Se", "isotope": "17O", "quadrupole_coupling_size_MHz": 10.7, "highest_NQR_line_MHz": 3.2}, "O8": {"Vzz_1e21_V_per_m2": 9.74, "asymmetry": 0.15, "Vzz_axis": "towards a neighbouring Te", "isotope": "17O", "quadrupole_coupling_size_MHz": 6.03, "highest_NQR_line_MHz": 1.8}, "O9": {"Vzz_1e21_V_per_m2": 17.2, "asymmetry": 0.04, "Vzz_axis": "towards a neighbouring Se", "isotope": "17O", "quadrupole_coupling_size_MHz": 10.7, "highest_NQR_line_MHz": 3.2}, "O10": {"Vzz_1e21_V_per_m2": 17.1, "asymmetry": 0.08, "Vzz_axis": "towards a neighbouring Se", "isotope": "17O", "quadrupole_coupling_size_MHz": 10.6, "highest_NQR_line_MHz": 3.16}}}, "structure": {"cell": {"a": 8.39, "b": 5.62, "c": 11.168, "beta": 108.38}, "sites": [["Ca", "2a", 0.0094, 0, 0.1328], ["Ca", "2a", 0.0405, 0.4331, 0.3934], ["Ca", "2a", 0.3239, 0.4759, 0.1996], ["Te", "2a", 0.2649, 0.9856, 0.952], ["Te", "2a", 0.2945, 0.9595, 0.4346], ["Se", "2a", 0.3498, 0.4757, 0.7196], ["O", "2a", 0.0863, 0.8832, 0.8157], ["O", "2a", 0.123, 0.063, 0.4944], ["O", "2a", 0.1607, 0.2282, 0.0181], ["O", "2a", 0.1787, 0.7299, 0.3176], ["O", "2a", 0.2134, 0.3708, 0.7843], ["O", "2a", 0.2139, 0.753, 0.0541], ["O", "2a", 0.252, 0.5935, 0.5806], ["O", "2a", 0.2411, 0.2015, 0.3126], ["O", "2a", 0.4662, 0.6826, 0.8113], ["O", "2a", 0.4688, 0.2561, 0.6997]], "relaxed_in": "r²SCAN", "starting_structure": "a calculated one from the Open Quantum Materials Database"}, "ground_state": {"method": "r²SCAN", "program": "dft", "energy_above_hull_meV_per_atom": 21, "magnetic_order": "none"}, "notes_on_the_results": {"notes": ["By Löwdin's projections, O5's p orbital along the axis of Vzz holds 1.37 electrons, and the two across it 1.81 each on average; O7's p orbital along the axis of Vzz holds 1.38 electrons, and the two across it 1.81 each on average; O9's p orbital along the axis of Vzz holds 1.38 electrons, and the two across it 1.81 each on average. These counts move charge from anions to cations, so they compare only between sites with like neighbours, and to about 0.03 electron. In our tests such counts followed large changes of a gradient, but not always those of about 10%."]}, "run_times": {"this_property": ["r²SCAN single point with electric field gradients (32 atoms, 96 k-points): 31 s on 16 vCPUs (AMD EPYC).", "r²SCAN single point (32 atoms, 96 k-points): 52 s on 16 vCPUs (AMD EPYC).", "Together these used 22 vCPU-minutes."]}}